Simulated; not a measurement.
{"material": "amorphous SiO₂/largely crystalline HfO₂ with an oxide layer of 50% Yb and 50% Zr, at 3.6×10¹⁴ cations/cm²", "family": "thinner and thicker dipole layers between amorphous silica and largely crystalline hafnia", "design": {"dopant": "Zr", "codopant": "Yb", "share": 50, "cations": 4}, "added_cations_1e14_per_cm2": {"Yb": 1.81, "Zr": 1.81}, "method": "Learned potentials made this structure. NEP89 quenched the two films, and PET-MAD relaxed them, and then, with every mass set to 25 u, melted the middle of the stack at 5000 K, held it at 3200 K for 4.5 ps, cooled it to 1400 K in 9 ps and then to 100 K, and relaxed it. r²SCAN in VASP at 420 eV (PAW, Γ point, dipole correction) then relaxed it for up to 12 steps, towards 0.12 eV/Å. Atoms tagged 0 stayed where the potentials put them, and those tagged 2 moved as one body. A threshold shift is the vacuum step of a blank, which is the same stack with a layer of HfO₂, less this stack's. The learned potential is poor for open 4f shells, so it melted Lu in place of Yb, and only the DFT relaxation tells the two apart. There Yb is trivalent, with its 4f electrons held in the core, so their levels are left out of the gap. Our DFT code has no PAW file of Eu, Gd or Yb with 4f in the core, so VASP calculated these cells. The undoped ones are our DFT code's. The blank's layer has as many cations as this one. What HSE06 adds to the blank is taken from a blank with eight. No cell was tested for whether bonds still join the silica to the hafnia.", "check_against_measurements": "At this dose the method failed its check. With La, Al and Y, mean shifts from the blank were 0.165 V off, where predicting no shift gives 0.166, though the three came out in the measured order. From the stack with no layer, which wasn't the check's zero, they were 0.05 V off. The measured values were interpolated or scaled from other doses, and the other elements and quantities are unchecked at this one. No measured shift was compared for Yb. No measured shift was compared for Zr.", "limits": "There is no silicon channel, gate metal or fixed charge, and the layer was put at the interface by hand. The potentials have no explicit long-range electrostatics. PET-MAD's energies favour large dipoles more than r²SCAN's do, so it probably exaggerates differences between layers. The slab's free faces can set its gap. The melt's height is fixed by an assumed volume for each oxide, which the added thickness mostly repeats.", "note": "This is one small glass. Its step scatters from glass to glass by 0.6 to 1.2 V, depending on the layer, so only the mean of many is a prediction. A state's shares are of its weight inside VASP's PAW spheres, and another division would give other shares.", "zero_of_the_shifts": "The blank only adds HfO₂ to HfO₂, which should shift nothing, yet its vacuum step lies 0.21 ± 0.05 V from that of the stack with no layer, for an unknown cause. So the zero of these shifts is unsure by about that much, and those from the blank were mostly more negative than the measured ones. This layer's mean shift is negative from the blank and positive from the stack with no layer, so the calculation doesn't show which way it moves a threshold.", "threshold_shift_of_all_cells_V": {"mean": -0.121, "standard_error": 0.069, "cells": 128, "mean_from_the_stack_with_no_layer": 0.092}, "r2SCAN": {"vacuum_step_hafnia_less_silica_eV": -1.633, "slab_gap_eV": 4.094, "highest_filled_state_shares": {"O": 0.85, "Si": 0.0, "Hf": 0.07, "Yb": 0.07, "Zr": 0.01}, "lowest_empty_state_shares": {"O": 0.14, "Si": 0.0, "Hf": 0.85, "Yb": 0.0, "Zr": 0.01}, "threshold_shift_V": 1.342, "largest_force_left_eV_per_angstrom": 0.268, "dopants": {"Yb": {"effective_coordination_number": 3.88, "oxygen_bond_angstrom": 2.124, "share_of_its_oxygens_on_Si": 0.12, "share_of_its_oxygens_on_Hf": 0.88}, "Zr": {"effective_coordination_number": 5.18, "oxygen_bond_angstrom": 2.061, "share_of_its_oxygens_on_Si": 0.27, "share_of_its_oxygens_on_Hf": 0.73}}, "Si_O_Si_bridges": 45, "oxygens_on_one_Si": 6, "O_O_bonds": 0}, "structure_from_the_learned_potentials": {"cell_angstrom": [10.5, 10.5, 28.0], "elements": "O O O O Si O O Si O Si O Si O O O O O Si Si O O Si Si Si O Si O O O Si O O O Si Si O O O Si O Si O O Si O Si O O Si O O O O O Si O O O O O O Si O Si Si O O O Si O O Si O O Hf O O O O O Hf O Hf Hf O O O Hf Hf O Hf Hf O O Hf Hf O O O O O O O O O Hf O O Hf Hf O O O O O O O Hf O O O Hf Hf Hf O Hf Hf O O O Hf O O O Hf O O O Hf O Hf O Hf O Yb Zr Zr O O O Yb O O O O", "tags": "11101010110011101010101001111111010100000111000000000001100111001111000111221212221211212222211111112212122121221211212111211122221221122111212211111111111", "positions_angstrom": [[2.944, 5.533, 11.829], [7.897, 8.19, 9.917], [0.805, 0.494, 12.26], [5.884, 2.443, 5.658], [0.624, 1.951, 11.61], [0.564, 1.267, 5.573], [7.146, 2.411, 12.253], [8.22, 1.629, 8.458], [9.06, 5.977, 9.183], [5.554, 7.29, 11.909], [4.979, 0.571, 7.423], [3.121, 4.092, 7.841], [1.937, 2.786, 12.061], [0.811, 9.238, 10.244], [8.764, 6.379, 17.811], [8.508, 2.124, 5.418], [9.291, 9.352, 11.887], [9.2, 8.319, 6.035], [1.748, 8.431, 9.172], [8.0, 7.351, 5.429], [5.68, 0.454, 10.216], [5.835, 0.018, 8.676], [8.439, 8.064, 11.446], [1.862, 1.843, 8.935], [3.276, 1.653, 5.789], [4.525, 8.066, 9.032], [8.396, 2.029, 10.0], [3.075, 4.823, 9.306], [0.595, 4.909, 10.645], [2.117, 5.526, 10.427], [8.465, 4.458, 11.141], [1.795, 6.967, 9.835], [7.012, 6.582, 7.706], [9.576, 5.515, 10.626], [3.934, 6.487, 6.328], [3.255, 9.028, 9.333], [9.583, 1.3, 7.655], [5.411, 6.386, 5.633], [4.66, 1.943, 6.608], [0.157, 7.94, 5.386], [6.974, 6.236, 6.105], [1.142, 8.697, 13.084], [3.155, 1.829, 9.932], [8.388, 2.876, 11.375], [1.915, 0.639, 7.844], [9.534, 1.0, 6.051], [1.792, 3.168, 7.973], [2.84, 7.321, 5.468], [8.152, 7.243, 8.666], [7.395, 0.229, 8.27], [2.162, 9.77, 5.582], [4.149, 7.168, 7.769], [7.429, 4.682, 5.787], [3.195, 5.057, 6.553], [1.643, 8.293, 5.966], [4.454, 3.446, 11.651], [4.629, 8.056, 12.956], [9.048, 9.944, 5.784], [7.467, 2.858, 7.7], [5.025, 7.341, 10.375], [5.636, 5.701, 12.198], [3.367, 2.259, 11.493], [4.41, 3.12, 7.697], [1.981, 0.748, 6.198], [4.285, 4.84, 12.485], [0.613, 1.832, 9.981], [5.741, 8.935, 8.505], [9.778, 2.614, 12.203], [7.337, 3.072, 6.092], [9.196, 7.953, 7.638], [1.437, 8.235, 7.562], [0.45, 9.44, 11.859], [0.377, 3.279, 18.939], [10.401, 5.972, 15.523], [2.122, 0.461, 22.186], [0.369, 6.86, 22.61], [6.446, 10.307, 13.677], [2.125, 9.708, 20.602], [7.364, 3.51, 18.861], [5.622, 9.715, 20.598], [9.121, 0.463, 22.184], [5.622, 7.188, 20.799], [7.418, 2.041, 17.384], [5.622, 0.465, 22.183], [7.252, 8.527, 18.899], [5.26, 3.625, 16.739], [5.622, 1.938, 20.793], [3.787, 2.01, 17.204], [7.373, 8.302, 21.082], [7.372, 4.42, 22.555], [5.622, 5.715, 22.187], [0.373, 3.048, 21.084], [3.873, 4.419, 22.559], [2.145, 0.801, 16.601], [7.293, 7.6, 17.036], [9.314, 4.652, 18.534], [3.738, 0.593, 18.591], [0.34, 8.502, 18.918], [5.888, 9.028, 16.721], [4.334, 4.676, 14.091], [0.372, 4.418, 22.555], [9.122, 7.183, 20.79], [0.471, 0.509, 18.525], [7.375, 6.862, 22.609], [5.657, 1.134, 16.992], [7.373, 3.052, 21.081], [2.122, 7.181, 20.796], [6.462, 7.085, 15.102], [3.871, 8.3, 21.086], [5.512, 9.976, 18.469], [7.372, 9.67, 22.557], [0.37, 9.667, 22.553], [7.374, 0.631, 18.798], [2.122, 1.931, 20.795], [6.305, 5.854, 17.268], [3.743, 5.764, 18.408], [3.87, 6.861, 22.614], [0.064, 7.262, 16.973], [9.123, 1.934, 20.795], [9.047, 0.975, 16.943], [2.181, 3.354, 16.987], [5.444, 8.902, 14.601], [3.871, 3.051, 21.084], [2.111, 9.712, 18.334], [7.04, 7.91, 12.222], [2.178, 4.601, 18.538], [2.122, 5.711, 22.188], [5.621, 4.466, 20.6], [3.871, 1.611, 22.61], [3.873, 9.669, 22.559], [0.441, 2.052, 17.006], [7.371, 1.612, 22.608], [9.12, 9.711, 20.599], [0.249, 2.393, 15.111], [5.36, 4.681, 18.516], [9.123, 4.46, 20.598], [0.372, 1.609, 22.613], [9.048, 8.689, 16.777], [5.928, 5.08, 15.288], [3.901, 3.188, 18.95], [9.122, 5.714, 22.182], [3.872, 8.666, 18.93], [0.373, 8.297, 21.081], [2.124, 4.46, 20.603], [9.626, 4.14, 14.854], [5.923, 0.875, 12.154], [9.194, 9.988, 18.441], [1.528, 8.663, 16.576], [7.51, 4.164, 14.807], [9.158, 3.508, 16.92], [1.825, 9.846, 14.777], [3.972, 1.082, 12.406], [3.782, 9.732, 14.996], [0.625, 5.787, 18.295], [9.436, 6.79, 11.629]]}, "structure_after_r2SCAN": {"cell_angstrom": [10.5, 10.5, 28.0], "elements": "O O O O Si O O Si O Si O Si O O O O O Si Si O O Si Si Si O Si O O O Si O O O Si Si O O O Si O Si O O Si O Si O O Si O O O O O Si O O O O O O Si O Si Si O O O Si O O Si O O Hf O O O O O Hf O Hf Hf O O O Hf Hf O Hf Hf O O Hf Hf O O O O O O O O O Hf O O Hf Hf O O O O O O O Hf O O O Hf Hf Hf O Hf Hf O O O Hf O O O Hf O O O Hf O Hf O Hf O Yb Zr Zr O O O Yb O O O O", "tags": "11101010110011101010101001111111010100000111000000000001100111001111000111221212221211212222211111112212122121221211212111211122221221122111212211111111111", "positions_angstrom": [[2.805, 5.484, 11.768], [7.836, 8.148, 9.926], [0.658, 0.41, 12.198], [5.884, 2.443, 5.658], [0.582, 1.899, 11.608], [0.564, 1.267, 5.573], [7.158, 2.268, 12.284], [8.22, 1.629, 8.458], [9.02, 5.939, 9.158], [5.479, 7.149, 11.876], [4.979, 0.571, 7.423], [3.121, 4.092, 7.841], [1.92, 2.653, 12.107], [0.684, 9.252, 10.122], [8.292, 5.941, 17.627], [8.508, 2.124, 5.418], [9.159, 9.305, 11.852], [9.2, 8.319, 6.035], [1.692, 8.399, 9.164], [8.0, 7.351, 5.429], [5.68, 0.456, 10.22], [5.835, 0.018, 8.676], [8.35, 7.975, 11.455], [1.862, 1.843, 8.935], [3.276, 1.653, 5.789], [4.513, 8.025, 9.054], [8.401, 1.995, 9.999], [3.036, 4.852, 9.279], [0.51, 4.809, 10.583], [2.002, 5.494, 10.366], [8.378, 4.414, 11.141], [1.607, 6.929, 9.809], [7.012, 6.582, 7.706], [9.51, 5.451, 10.6], [3.934, 6.487, 6.328], [3.213, 8.925, 9.424], [9.583, 1.3, 7.655], [5.411, 6.386, 5.633], [4.66, 1.943, 6.608], [0.157, 7.94, 5.386], [6.974, 6.236, 6.105], [1.021, 8.516, 12.849], [3.141, 1.759, 9.928], [8.334, 2.826, 11.366], [1.915, 0.639, 7.844], [9.534, 1.0, 6.051], [1.792, 3.168, 7.973], [2.84, 7.321, 5.468], [8.152, 7.243, 8.666], [7.395, 0.229, 8.27], [2.162, 9.77, 5.582], [4.149, 7.168, 7.769], [7.429, 4.682, 5.787], [3.195, 5.057, 6.553], [1.643, 8.293, 5.966], [4.384, 3.375, 11.59], [4.479, 7.975, 12.802], [9.048, 9.944, 5.784], [7.467, 2.858, 7.7], [5.05, 7.2, 10.32], [5.479, 5.575, 12.243], [3.344, 2.153, 11.493], [4.41, 3.12, 7.697], [1.981, 0.748, 6.198], [4.096, 4.74, 12.421], [0.606, 1.842, 9.977], [5.705, 8.938, 8.551], [9.747, 2.618, 12.192], [7.337, 3.072, 6.092], [9.196, 7.953, 7.638], [1.437, 8.235, 7.562], [0.314, 9.384, 11.727], [-0.134, 2.828, 18.742], [9.913, 5.546, 15.346], [1.604, 0.004, 21.972], [-0.148, 6.403, 22.396], [6.262, 10.122, 13.74], [1.608, 9.251, 20.388], [6.859, 3.078, 18.662], [5.105, 9.258, 20.384], [8.604, 0.006, 21.97], [5.105, 6.732, 20.585], [6.916, 1.615, 17.207], [5.104, 0.008, 21.969], [6.785, 8.104, 18.737], [4.787, 3.226, 16.548], [5.104, 1.482, 20.579], [3.287, 1.566, 16.998], [6.856, 7.845, 20.868], [6.855, 3.963, 22.341], [5.104, 5.258, 21.973], [-0.144, 2.591, 20.87], [3.356, 3.962, 22.345], [1.633, 0.355, 16.442], [6.837, 7.187, 16.906], [8.814, 4.205, 18.333], [3.226, 0.158, 18.384], [-0.154, 8.051, 18.726], [5.468, 8.661, 16.607], [3.958, 4.505, 14.004], [-0.145, 3.961, 22.342], [8.605, 6.726, 20.576], [-0.027, 0.052, 18.337], [6.858, 6.405, 22.395], [5.157, 0.734, 16.831], [6.856, 2.595, 20.868], [1.605, 6.724, 20.582], [6.04, 6.776, 14.997], [3.354, 7.843, 20.872], [5.006, 9.589, 18.311], [6.855, 9.213, 22.343], [-0.147, 9.21, 22.339], [6.857, 0.22, 18.62], [1.605, 1.474, 20.581], [5.81, 5.482, 17.172], [3.221, 5.296, 18.194], [3.353, 6.404, 22.4], [-0.413, 6.813, 16.796], [8.606, 1.477, 20.581], [8.538, 0.541, 16.786], [1.676, 2.887, 16.8], [5.152, 8.71, 14.534], [3.354, 2.594, 20.87], [1.614, 9.26, 18.168], [6.97, 7.733, 12.24], [1.672, 4.139, 18.334], [1.604, 5.254, 21.974], [5.104, 4.01, 20.386], [3.354, 1.154, 22.396], [3.356, 9.212, 22.345], [-0.071, 1.595, 16.852], [6.854, 1.155, 22.394], [8.602, 9.254, 20.385], [-0.242, 1.916, 14.967], [4.84, 4.235, 18.32], [8.606, 4.004, 20.384], [-0.145, 1.152, 22.4], [8.586, 8.25, 16.598], [5.514, 4.768, 15.201], [3.391, 2.737, 18.746], [8.604, 5.257, 21.968], [3.369, 8.239, 18.736], [-0.144, 7.84, 20.867], [1.607, 4.003, 20.389], [9.186, 3.693, 14.635], [5.906, 0.733, 12.186], [8.683, 9.544, 18.252], [1.113, 8.174, 16.428], [7.072, 3.853, 14.696], [8.673, 3.071, 16.733], [1.494, 9.425, 14.717], [3.968, 0.985, 12.404], [3.476, 9.534, 14.888], [0.125, 5.315, 18.083], [9.39, 6.734, 11.59]]}, "run_times": ["melt and quench of 2 cells with the learned potential PET-MAD, 64 runs (155 atoms): 2,494 to 3,785 s each on 4 vCPUs (AMD EPYC, Intel Xeon).", "r²SCAN relaxation in VASP, 128 runs (155 atoms): 905 to 5,719 s each on 16 vCPUs (AMD EPYC, Intel Xeon).", "HSE06 single point in VASP, 4 runs (155 atoms): 1,157 to 1,692 s each on 16 vCPUs (AMD EPYC, Intel Xeon)."]}